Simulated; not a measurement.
{"material": "amorphous Si₆₇H₂₃N₁₀ at 2.330 g/cm³", "nominal_atomic_percent": {"H": 23.0, "N": 10.0, "Si": 67.0}, "how_its_cells_were_made": "Learned potentials (NEPs) cooled 6 melts of about 120 atoms (starting temperature 2700 to 3100 K) at 5.8 to 25 K/ps, at the stated density. Of several coolings of each, the amorphous one of lowest energy was annealed by the learned potential PET-MAD. The amorphous ones were 6 from NEP89. VASP, in r²SCAN+rVV10 without spin, then relaxed each glass's atoms at 0 K. Springs hindered gas molecules from forming while it was hot. The density is an input. So fast a quench leaves far more dangling bonds than a real film has, and the composition may really crystallise or unmix.", "cells": 6, "density": {"method": "It's an input.", "g_per_cm3": 2.33}, "pressure": {"method": "The static pressure at that density, in r²SCAN+rVV10 by our DFT code.", "known_error": "It was within 1.5 GPa of VASP's in 19 films. It depends on the quench, and isn't a prediction of a deposited film's stress.", "gpa": 4.2}, "thermal_conductivity": {"method": "Calculated by the harmonic theory of Allen and Feldman, in r²SCAN+rVV10 without spin, by our plane-wave PAW DFT code. That relaxed each cell's atoms again at its volume, to 0.003 eV/Å, and found its force constants by perturbation theory, at 500 eV and the k-point (¼, ¼, ¼). They were interpolated to 4×4×4 wavevectors, with the long-ranged forces of the Born charges. Those forces are left out in cells 1, 2, 4, 5 and 6, where the filled and empty levels at that k-point, which may be a defect's, lie within 0.5 eV, and the levels there are smeared by 0.05 eV. A mode's diffusivity sums its couplings to the others by the heat flux, and we gave that sum's delta function a Gaussian's standard deviation of 1.2 meV, which is four spacings of the lower half of the modes. The modes have Bose–Einstein statistics, and the structure is frozen at every temperature. Anharmonicity, the long free paths of sound waves, any electrons' heat and a film's interfaces are left out.", "known_error": "It failed its check, and can read far too low. For 17 films of silicon nitride, silicon and carbon at room temperature, it gave a median 0.7 of the measured value, and 0.4 to 1.0 for eight in ten. It told them apart no better than one constant does. Hydrogenated silicon came out at a third of the measured value, and a bulk diamond-like carbon at under a tenth. Three carbon films read 0.8 to 1.5 at room temperature, and 0.4 to 0.9 at 100 K.", "numerical_tests": "In tests on ten networks' cells, more k-points moved the value at 300 K by 1% or less, and the Born charges' forces by up to 3%. Twice the atoms raised silicon's by 11%. VASP's force constants, with our own sum, agreed within about 1% in one cell.", "cautions": ["Some of these results are doubtful; see the notes after them."], "at_300_k_w_per_m_k": 0.636, "its_standard_error_over_the_cells": 0.008, "by_cell_at_300_k_w_per_m_k": {"1": 0.639, "2": 0.645, "3": 0.669, "4": 0.623, "5": 0.633, "6": 0.609}, "thermal_diffusivity_at_300_k_mm2_per_s": 0.344, "by_temperature_w_per_m_k": {"100 K": 0.373, "150 K": 0.49, "200 K": 0.562, "250 K": 0.607, "300 K": 0.636, "400 K": 0.67, "500 K": 0.688, "600 K": 0.699}, "notes_on_the_results": {"cautions": ["In cells 1, 3, 4 and 6, halving or doubling the Gaussian changes the value at 100 K by 11 to 14%."]}}, "minimum_thermal_conductivity": {"method": "Cahill and Pohl's formula, for comparison, with the speeds of sound from Voigt's averages of VASP's r²SCAN+rVV10 elastic constants. For those a learned potential proposed how the ions follow a strain.", "known_error": "For 17 films, the value at 300 K was a median 0.75 of the measured one, and 0.55 to 1.5 for eight in ten. It told them apart no better than one constant does.", "longitudinal_and_transverse_speeds_km_per_s": [7.5, 4.18], "at_300_k_w_per_m_k": 1.2, "at_high_temperature_w_per_m_k": 1.5}, "thermodynamics": {"method": "Our harmonic sums over the same r²SCAN+rVV10 modes of our DFT code, at constant volume.", "known_error": "They weren't checked against measurements. They leave out anharmonicity, expansion, the glass transition and the configurational entropy.", "heat_capacity_j_per_g_k": {"100 K": 0.292, "150 K": 0.461, "200 K": 0.602, "250 K": 0.711, "300 K": 0.794, "400 K": 0.907, "500 K": 0.978, "600 K": 1.03}, "vibrational_entropy_at_300_k_j_per_k_and_mole_of_atoms": 15.6, "zero_point_energy_mev_per_atom": 105.0}, "vibrations": {"method": "Our sums over the same harmonic r²SCAN+rVV10 modes and Allen–Feldman diffusivities of our DFT code, with the cells pooled. A participation ratio is 1 where all atoms share a mode's energy equally.", "known_error": "They weren't checked against measurements. In four cells of various glasses, VASP's wavenumbers agreed within about 5 cm⁻¹ (root mean square). So small a cell describes the lowest band poorly, and overstates a localised mode's participation ratio.", "columns": ["per cent of the modes", "their mean diffusivity in mm²/s", "per cent of the conductivity at 300 K", "their mean participation ratio at Γ", "per cent of the infrared intensity at Γ, by the Born charges of cell 3"], "by_wavenumber_per_cm": {"0 to 200": [22.6, 0.613, 60.0, 0.39, 1.0], "200 to 400": [22.6, 0.344, 29.3, 0.36, 3.5], "400 to 600": [27.6, 0.119, 9.7, 0.25, 8.9], "600 to 800": [10.2, 0.037, 0.8, 0.07, 35.1], "800 to 1000": [7.6, 0.025, 0.2, 0.07, 32.7], "1000 to 1200": [1.6, 0.007, 0.0, 0.03, 4.3], "1800 to 2000": [0.5, 0.0, 0.0, 0.01, 2.7], "2000 to 2200": [4.3, 0.003, 0.0, 0.01, 7.7], "2200 to 2400": [2.5, 0.001, 0.0, 0.01, 4.2], "3400 to 3600": [0.2, 0.0, 0.0, 0.01, 0.0]}}, "run_times": ["r²SCAN+rVV10 relaxation, perturbation theory and Allen–Feldman sums in our DFT code, 5 runs (116 to 121 atoms): 837 to 2,249 s each on 16 vCPUs (AMD EPYC).", "r²SCAN+rVV10 relaxation, perturbation theory with a field and Allen–Feldman sums in our DFT code (121 atoms): 1,853 s on 16 vCPUs (AMD EPYC)."]}